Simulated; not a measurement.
{"formula": "HfS2", "space_group": "P-3m1", "property": "point defect", "of": {"defect": "Cl on S's site"}, "method": {"name": "r²SCAN+rVV10 supercell at one k-point, searched from several starting structures in PBEsol, corrected for its size, and set against HSE06's band edges", "program": "VASP 6.6.1, with our DFT code for the band edges and the permittivity, and pydefect 0.10.1 for the correction", "known_error": "Twenty donors' levels were 0.15 eV from measured ones on average, but the seven deeper than 0.1 eV were 0.4 off and the worst 1.4; formation energies were 0.5 eV off for Schottky and Frenkel pairs, nearly all in halides, and a like calculation of neutral oxygen vacancies was 0.8 eV off."}, "notes": ["Charges from +1 to −1 were calculated, in a supercell of 54 atoms whose images lie 10.9 Å apart. There, at one mean-value k-point, away from Γ, VASP relaxed eight defect structures with PBEsol, and then, with r²SCAN+rVV10, the best at each charge that the defect held. A relaxation stops, often at its first step in the second functional, once it is predicted to gain under 4 meV more in the first or 8 meV in the second, and that gain is counted. One that runs out of steps may have up to 50 meV left. The size correction (after Kumagai and Oba) uses a static permittivity of 5 to 36 by axis.", "Only the nearest neighbours are listed, so longer bonds may be left out.", "The remaining notes are on the crystal's structure and ground state.", "A crystal with this formula and space group has been made, but this one began from another, predicted structure, and needn't have the same arrangement of atoms.", "The gap in r²SCAN+rVV10 is typically 20 to 30% too narrow, by our tests."], "caution": "Some of these results are doubtful; see the notes after them.", "values": {"host_band_gap_eV": 1.86, "stable_charges": [1, 0], "further_charges_may_be_stable": true, "transition_levels": [{"charges": "+1/0", "above_valence_band_eV": 1.83, "below_conduction_band_eV": 0.02, "kind": "shallow donor"}], "formation_energy_with_fermi_level_at_valence_band_top_eV": {"+1": -1.33, "0": 0.51}, "formation_energy_with_fermi_level_in_mid_gap_eV": -0.4, "growth_for_these_energies": {"favours_the_defect": "most", "chemical_potentials_from_elements_at_0_K_eV": {"Cl": -2.29, "S": -1.87}, "in_equilibrium_with": ["solid HfCl₄ from the Materials Project", "solid Hf₅S₈ (structure by analogy)"]}}, "structure": {"cell": {"a": 3.63, "c": 5.88}, "sites": [["Hf", "1a", 0, 0, 0], ["S", "2d", "1/3", "2/3", 0.2446]], "relaxed_in": "r²SCAN+rVV10", "starting_structure": "a guess, made by putting other elements into another crystal's structure, and relaxing or resizing it with learned potentials"}, "ground_state": {"method": "r²SCAN+rVV10", "program": "our DFT code", "energy_above_hull_meV_per_atom": 0, "magnetic_order": "none"}, "notes_on_the_results": {"notes": ["Aligned by the mean electrostatic potential, HSE06's valence-band top lies 0.30 eV below r²SCAN+rVV10's, and its conduction-band bottom 0.20 eV above r²SCAN+rVV10's, whose gap is 1.35 eV with the supercell's settings. These values leave out spin–orbit coupling, which hardly changes the ground state's gap. Unless it is said below, a deep level stays put while those edges move, so its depth changes by that edge's shift.", "The level (+1/0) is shallow: no deeper state of its electron was found by a search that began in PBEsol, and a hydrogen-like model with a calculated band mass of 0.63 free-electron masses binds it by roughly 0.024 eV.", "At a charge of +1, it has 3 Hf at 2.68 Å, where S had 3 Hf at 2.54 Å.", "At a charge of −1 the extra electrons spread widely from each of the search's usual starting structures that settled in PBEsol, whose conduction band lies too low. So four distorted starting structures were relaxed again at a k-point where that band lies 0.26 eV higher. None gave a settled structure with those electrons localised in the gap. A DX centre isn't ruled out.", "Cl₂ is taken as no richer than at 1000 K and 1 bar, and all else is at 0 K. With the Fermi level less than 1.33 eV above the valence-band top its energy is below zero, so it would form until it had pushed the Fermi level back.", "The remaining notes are on the crystal's structure and ground state.", "The crystal's relaxation began in space group P-3m1 with 9 atoms in the primitive cell, and ended within 0.03 Å of a smaller cell in that group.", "Only estimates put some other structures of this formula higher, so one may still be lower. They rest on stored DFT results in our DFT code's r²SCAN, shifted by a fit to the scale of our DFT code's r²SCAN+rVV10. Only the shift depends on structures that a learned potential relaxed."]}, "run_times": {"this_property": ["Our DFT code, r²SCAN single point, 2 runs (3 atoms): 4 s (196 k-points) and 5 s (700 k-points) on 4 vCPUs (AMD EPYC).", "Our DFT code, r²SCAN single point with band energies, 3 runs (3 atoms): from 6 s (196 k-points, bands at 119 k-points) to 6 s (320 k-points, bands at 4 k-points) on 4 vCPUs (AMD EPYC), summing to 18 s.", "Our DFT code, HSE06 single point with band energies (3 atoms, 288 k-points, bands at 4 k-points): 49 s on 16 vCPUs (Intel Xeon).", "Our DFT code, r²SCAN DFPT Γ-point phonons, permittivity and Born charges with their ground state (3 atoms, 288 k-points, further k-points of its own for the field's response): 27 s on 4 vCPUs (AMD EPYC).", "pydefect, finite-size charge corrections, 8 runs: 2 to 3 s each on 4 vCPUs (AMD EPYC), summing to 21 s.", "Its runs, timed or not, include those on the perfect crystal, and any on an element, but not those behind its hull of competing phases."]}}